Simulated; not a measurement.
{"film": "amorphous In–Ga oxide (In:Ga = 1:1)", "defect": "one added H", "series": "Added H atoms in amorphous In–Ga oxide (In:Ga = 1:1), from site to site", "method": "Plane-wave PAW DFT in our DFT code, at the one k-point (¼, ¼, ¼) and at the film's own fixed lattice. r²SCAN found the structures, with the middle of a smooth cutoff at 330 eV in the searches and then at 540 eV. HSE06, DD-PBE0 and HISS are single points at those structures, at 510 eV. DD-PBE0 has 1/ε∞ = 0.275 of exact exchange, by the film's calculated ε∞, and HISS is a double range-separated hybrid. An even number of electrons was relaxed without spin, and then tested for a lower magnetic state in r²SCAN, but in the hybrids only at saddles with a narrow gap. \"HSE06, relaxed\" is no single point, but has each structure converged again in HSE06. At each charge DFT relaxed starting structures about the site, and for a full shell that stayed there a learned potential proposed more. The lowest form at the site was taken, which needn't be the lowest in the cell. Where hops were searched, it then settled, step by step, into any lower minimum that it reaches with its electrons kept, either over less than 0.2 eV or, if that minimum is no hop away, by a way no higher than its lowest hop. Values are for the settled form unless they say otherwise. H was searched throughout one sphere, of radius 3.5 Å about an O, so its forms lie at different places. At +1 it's a hydroxyl. At −1 it was searched as H⁻ on metal, and separately as a hydroxyl beside two electrons that metals trap within 4.2 Å of the H, and a level takes the lower of those in each method unless it says otherwise. That second search mostly began by drawing two metals together as the O between them made way. It had no learned potential, hops or settling, so how fast its form arises is unknown, and charge 0 wasn't started from it. A formation energy has the Fermi level at the conduction edge, counts O from ½O₂ and H from ½H₂ at rest, and has Kumagai and Oba's correction for a charge's images. A level (q/q′) is the Fermi level at which those charges tie. Levels are counted from the same method's conduction edge in the perfect cell, with its atoms at rest, so a negative one is in the gap and a positive one in the band. That edge is at Γ, from a 2×2×2 mesh. Electrons that spread over more than a quarter of the atoms are the band's, and give no value. Atoms' shares and charges, lengths and harmonic wavenumbers are r²SCAN's. A free energy adds the ideal gas and three modes for each atom that comes or goes, and no other change in the film's vibrations or edges. To see whether the glass itself had relaxed, each full shell's form was undone, with any missing O put back in the best of up to 25 holes. A form one hop away wasn't, and may include such a gain. It's the end of one of the lowest few hops, and others may end lower. In, Ga and Zn count as bonded to O within 2.65, 2.35 and 2.5 Å, and to H within 2.45, 2.2 and 2.25. A bond to O is broken or made if it passes that by 0.15 Å on both sides. Coordinates are in Å from the O, the vacant site, the H or the middle of two H.", "film's_making": "The film is modelled by 8 cubic, periodic and stoichiometric cells of 180 atoms, with no surface and no hydrogen of their own. A learned potential cooled each from a melt, at 10 K/ps from 1,900 to 700 K, at no pressure. r²SCAN relaxed the cells to zero pressure, though a cube keeps a shear stress of about 1 GPa, and aged them: it put a vacancy (neutral, and +2) or a proton at each O, or a hydride beside each metal atom, relaxed, undid that and relaxed again, and kept any form that was over 0.04 eV lower with no O–O or metal–metal bond. A wider search can still find lower ones. A sputtered or ALD film isn't made so, and its structure may differ.", "known_errors": "At 34 sites r²SCAN's search was repeated with twice the effort and another seed. Of their 60 forms, 49 kept their energy within 0.05 eV. Seven came out lower, by up to 0.4 eV (about 30% of r²SCAN's gap), and four higher, by up to 0.75. Forms in five compositions were relaxed again in cells eight times as large, in r²SCAN at the lower cutoff and with no new search. Some bare vacancies then gave their electrons to the band, and fell by 0.4 to 1.5 eV (30% of r²SCAN's gap or more), so the small cell can hold forms that a film wouldn't. They were all three neutral ones whose filled level lay within 0.3 eV of the conduction edge, three of 13 from there to 0.7, and seven of nine at +1 within 0.6, but none of 13 deeper forms. With electrons kept at the defect, 39 levels moved by 0.05 eV (root mean square; 4% of that gap), and 81 formation energies by 0.06, but 20 others, in which more than five atoms move over 0.5 Å, by 0.18 (15%). At the same structures, 16 r²SCAN levels differed in VASP by 0.04 eV, and 40 formation energies by 0.07 (root mean squares; 3 and 5% of the gap). From each method's conduction edge, 29 levels lay on average 0.57 eV higher in r²SCAN than in the RPA with G₀W₀'s edge, and 0.40 higher in HSE06 (19 and 14% of G₀W₀'s gap). DD-PBE0's and HISS's differed from the RPA's by 2 and 5% of it (root mean squares), though their gaps are 17% wider. Those tests were made before the hydroxyl was searched at −1. With about twice the starts its energy stayed within 0.05 eV at 17 of 24 sites, fell at six, by up to 0.3 eV (about 25% of r²SCAN's gap), and rose at one, by 0.4. A site then also starts from the whole cell's other minima, which lowered about one in eight, by a median of 0.3 eV and up to 1.2. Others may be missed by as much. In cells eight times as large, 20 forms with two electrons trapped beside one H were relaxed again too. Five of the nine whose filled level lay over r²SCAN's conduction edge or within 0.3 eV of it gave them to the band, but none of 11 deeper ones. With their electrons kept, their levels moved by 0.05 eV (root mean square; 3% of r²SCAN's gap). With the hydroxyl, 13 r²SCAN levels differed in VASP by 0.02 eV (2% of the gap), and 11 lay on average 0.57 eV over the RPA's, HSE06's 0.36 over, DD-PBE0's 0.04 under and HISS's 0.06 over (19, 12, 1 and 2% of G₀W₀'s gap). The correction for images puts its whole charge at the H, which by a model of two point charges lowers its level by about 0.02 eV.", "lab_check": "We found no measured thermodynamic level or formation energy of this defect in an amorphous film, so those and their trends with composition are unchecked. r²SCAN and HSE06 make H a shallow donor in crystalline ZnO, In₂O₃ and β-Ga₂O₃, as H or muonium is observed to be, while DD-PBE0 and HISS put its (+1/−1) level 0.3 eV under β-Ga₂O₃'s conduction edge. In dense amorphous InGaZnO₄ each method makes the lowest H⁺ stabler than the lowest H⁻ up to the conduction edge, in all eight cells, and in HSE06 no neutral atom was stable at any of 58 sites, as measured carriers and muons imply. A hydroxyl beside two trapped electrons, which was searched after that check, is stabler than the cell's lowest H⁺ at the edge in one of them in DD-PBE0 and HISS, and in none in r²SCAN or HSE06. With no bar set, H⁻'s filled level there (at the 50 or so sites where it stood out from the valence band) was on average 27% shallower in HSE06 than a measured state that grows with H but may be OH's, and 3 to 6% deeper in HISS and DD-PBE0. Five of hydrogen's harmonic wavenumbers in crystalline ZnO and In₂O₃ were 5.3% from measured ones in r²SCAN (root mean square, with the stretches' anharmonicity taken out), which just misses our bar of 5%. HSE06's gap of amorphous InGaZnO₄ is 21% under measured ones, and DD-PBE0's and HISS's are 8 to 9% over.", "cell": {"atoms": "In36 Ga36 O108", "side_Å": 13.31, "film's_density_g/cm³": 6.02}, "site": "cell 4, site 91, an O that was chosen at random, apart from its cell's others", "cell's_gap_eV": {"r²SCAN": 1.42, "HSE06": 2.5, "DD-PBE0": 3.45, "HISS": 3.5, "HSE06, relaxed": 2.54}, "calculated_static_permittivity_in_the_correction": 12.9, "charges": [{"charge": "+1", "starting_structures": "58, of which 15 went to another place or bonding", "hydrogen_is": "a hydroxyl", "hydrogen": [{"nearest_O_Å": 0.98, "next_O_Å": 2.14, "between_those_O_Å": 3.06, "nearest_O's_metals": "In at 2.18 Å (6 O), In at 2.22 Å (6 O), In at 2.38 Å (7 O)", "Bader_charge_e": 0.61}], "from_the_chosen_site_Å": 3.34, "film's_change": {"furthest_move": "In by 1.29 Å", "move_over_0.5_Å": "1 In, 1 Ga and 1 O", "bonds_broken": "2 In–O", "bonds_made": "1 In–O and 1 Ga–O"}, "atoms_within_3.5_Å_xyz": "H 0.00 0.00 0.00; O 0.31 0.87 -0.32; O -0.94 -1.92 -0.15; O 0.07 -0.15 2.21; In 2.38 0.54 -0.94; In 0.88 1.81 1.79; In -0.60 1.40 -2.28; O 2.06 -1.58 -1.19; In -2.07 0.01 2.21; Ga -1.49 -1.84 -1.90; O 2.81 0.78 1.10; O -1.81 -0.24 -2.67; Ga 1.25 -1.52 2.60; O 1.28 0.52 -3.06; In 0.73 -3.28 -0.34; O -3.35 0.39 0.61; O -2.04 2.51 -1.11", "H's_wavenumbers_cm⁻¹": [3499, 929, 871], "formation_energy_eV": {"r²SCAN": -0.4, "HSE06": -0.32, "DD-PBE0": 0.06, "HISS": -0.03, "HSE06, relaxed": -0.29}, "of_which_the_images'_correction_in_r²SCAN_eV": 0.07, "to_add_for_a_free_energy_eV": {"for its H, against 0.05 bar of H₂": {"100 °C": 0.45}}}, {"charge": "0", "searched_without": "any start from the hydroxyl beside trapped electrons, which with one electron may be a form too, and the lowest", "starting_structures": "2, of which 1 trapped their charge elsewhere in the film and 1 gave electrons to the conduction band", "no_form": "r²SCAN found none here, and the hybrids weren't tried."}, {"charge": "−1", "searched_as": "H⁻ on metal", "starting_structures": "45, of which 13 went to another place or bonding and 8 gave electrons to the conduction band", "hydrogen_is": "H on metal", "hydrogen": [{"nearest_O_Å": 2.652, "its_metals": "In at 1.87 Å (5 O), In at 2.33 Å (6 O)", "Bader_charge_e": -0.48}], "from_the_chosen_site_Å": 3.2, "film's_change": {"furthest_move": "O by 1.54 Å", "move_over_0.5_Å": "2 O", "bonds_broken": "1 In–O", "bonds_made": "2 In–O and 1 Ga–O"}, "atoms_within_3.5_Å_xyz": "H 0.00 0.00 0.00; In -0.44 -1.81 0.05; In -0.04 1.71 -1.58; O 1.00 -0.02 -2.46; O 0.14 -1.69 2.11; In 1.51 0.08 2.25; O -2.27 1.03 -1.15; O 0.28 2.82 0.19; O 1.58 -2.45 -0.60; O -2.54 -1.44 0.70; O -1.37 -1.73 -2.07; O -0.27 0.92 2.89; O 2.95 -0.52 0.85; In -1.77 -0.55 2.64; Ga 1.99 -1.62 -2.18", "H's_wavenumbers_cm⁻¹": [1300, 739, 661], "highest_filled_Kohn–Sham_level_with_over_8%_on_H,_where_near_or_over_the_valence_edge_eV": {"r²SCAN": -1.63, "HSE06": -2.43, "DD-PBE0": -3.36, "HISS": -3.26, "HSE06, relaxed": -2.46}, "formation_energy_eV": {"r²SCAN": 1.43, "HSE06": 1.29, "DD-PBE0": 0.87, "HISS": 0.93, "HSE06, relaxed": 1.25}, "of_which_the_images'_correction_in_r²SCAN_eV": 0.11, "to_add_for_a_free_energy_eV": {"for its H, against 0.05 bar of H₂": {"100 °C": 0.28}}}, {"charge": "−1", "searched_as": "a hydroxyl beside two trapped electrons", "starting_structures": "101, of which 47 gave electrons to the conduction band, 21 went to another place or bonding and 3 trapped their charge elsewhere in the film", "hydrogen_is": "a hydroxyl", "hydrogen": [{"nearest_O_Å": 0.975, "next_O_Å": 1.88, "between_those_O_Å": 2.66, "nearest_O's_metals": "In at 2.18 Å (6 O), In at 2.24 Å (6 O), In at 2.61 Å (5 O)", "Bader_charge_e": 0.57}], "trapped_electrons": {"of_the_highest_filled_level": "In with 5 O has 17% (and gains 0.54 e), In with 5 O has 15% (and gains 0.48 e)", "closest_of_those_metals": "In–In at 2.96 Å, against 3.60 in the perfect film"}, "from_the_chosen_site_Å": 3.29, "film's_change": {"furthest_move": "O by 3.02 Å", "move_over_0.5_Å": "3 O", "bonds_broken": "4 In–O", "bonds_made": "4 In–O and 1 Ga–O"}, "atoms_within_3.5_Å_xyz": "H 0.00 0.00 0.00; O 0.91 -0.33 -0.11; O -1.40 0.50 -1.15; In 1.12 1.26 -1.68; In 0.46 -2.46 0.01; O -1.60 -2.00 0.62; O -1.77 0.90 1.84; Ga -2.58 1.06 0.15; O 1.44 2.43 0.07; In -0.90 -1.04 2.54; In 0.36 2.11 2.09; In -2.29 -1.42 -1.42; In 2.24 -0.18 2.12; O 0.97 -2.11 2.05; O -0.40 -2.26 -2.11; O 2.06 -0.52 -2.66; O -0.58 2.76 -1.97", "H's_wavenumbers_cm⁻¹": [3553, 1096, 605], "trapped_electrons'_Kohn–Sham_level_eV": {"r²SCAN": -0.27, "HSE06": -0.82, "DD-PBE0": -1.64, "HISS": -1.3, "HSE06, relaxed": -0.94}, "formation_energy_eV": {"r²SCAN": 1.51, "HSE06": 1.28, "DD-PBE0": 0.91, "HISS": 1.14, "HSE06, relaxed": 1.24}, "of_which_the_images'_correction_in_r²SCAN_eV": 0.12, "to_add_for_a_free_energy_eV": {"for its H, against 0.05 bar of H₂": {"100 °C": 0.44}}, "relaxed_at_+1,_in_r²SCAN_at_the_lower_cutoff": {"over_the_form_given_at_+1_eV": 1.14, "film's_furthest_atom_from_its_first_place_Å": 2.8}}], "level_(+1/−1)_from_the_conduction_edge_eV": {"r²SCAN": 0.92, "HSE06": 0.8, "DD-PBE0": 0.4, "HISS": 0.48, "HSE06, relaxed": 0.77}, "that_level_with_each_form_at_−1_eV": {"searched as H⁻ on metal": {"r²SCAN": 0.92, "HSE06": 0.8, "DD-PBE0": 0.4, "HISS": 0.48, "HSE06, relaxed": 0.77}, "searched as a hydroxyl beside two trapped electrons": {"r²SCAN": 0.95, "HSE06": 0.8, "DD-PBE0": 0.42, "HISS": 0.59, "HSE06, relaxed": 0.77}}, "stable_charge_at_the_conduction_edge,_before_any_hop": {"r²SCAN": "+1", "HSE06": "+1", "DD-PBE0": "+1", "HISS": "+1", "HSE06, relaxed": "+1"}, "those_methods_agree_on_it": true, "notes": ["At charge +1, the film doesn't go back once the defect is undone, but in r²SCAN stays 0.23 eV over where it began.", "In the second form at −1, in r²SCAN, the highest filled level lies over the conduction edge or within 0.3 eV of it, so in a larger cell the band may take its electrons.", "In the second form at −1, the film doesn't go back once the defect is undone, but in r²SCAN stays 1.61 eV over where it began."], "note_on_the_runs": "A run of rough relaxations has up to four, with the time of all and the steps of the longest.", "run_times": ["rough r²SCAN relaxations of a search, in our DFT code, 32 runs (180 to 181 atoms): 66 to 751 s each on 8 vCPUs (AMD EPYC).", "relaxations with a learned potential, and not DFT, 2 runs (181 atoms): 7 to 8 s each on one shared H100.", "r²SCAN relaxation and single point, in our DFT code, 5 runs (180 to 181 atoms): 177 to 429 s each on 8 vCPUs (AMD EPYC, Intel Xeon).", "single points in HSE06, DD-PBE0, HISS, with the search for lower states, in our DFT code, 3 runs (180 to 181 atoms): 39 to 55 s each on one H200.", "HSE06 relaxation and single point, in our DFT code, 3 runs (180 to 181 atoms): 21 to 24 s each on one H200.", "r²SCAN force constants by finite differences, in our DFT code, 3 runs (181 atoms): 282 to 1,255 s each on 8 vCPUs (AMD EPYC, Intel Xeon).", "the molecule H₂ in each method, in our DFT code (2 atoms): 149 s on 8 vCPUs (AMD EPYC).", "rough r²SCAN relaxations of a search, in our DFT code, 28 runs (180 to 181 atoms): 132 to 2,113 s each on 4 vCPUs (AMD EPYC, Intel Xeon).", "single points in HSE06, DD-PBE0, HISS, with the search for lower states, in our DFT code (181 atoms): 62 s on one H100.", "HSE06 relaxation and single point, in our DFT code (181 atoms): 25 s on one H100.", "rough r²SCAN relaxations of a search, in our DFT code (180 atoms): 12 s on one H200.", "r²SCAN relaxation and single point, in our DFT code (180 atoms): 20 s on one H200.", "single points in r²SCAN, HSE06, DD-PBE0, HISS, with the search for lower states, in our DFT code (180 atoms): 140 s on one H200.", "single points in HSE06, with the search for lower states, in our DFT code (180 atoms): 45 s on one H200."]}